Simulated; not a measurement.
{"formula": "Ca8Mg2Au", "space_group": "C2/m", "property": "electric field gradients and quadrupole couplings", "method": {"name": "r²SCAN", "program": "dft", "known_error": "These runs use's own PAW data, which differ from the ground state's."}, "notes": ["The gradients are for atoms at rest. Vzz is the tensor's principal value of largest size. A coupling is the size of eQVzz/h, for the isotope's tabulated quadrupole moment Q (Stone, IAEA, INDC(NDS)-0833, 2021). A site's number counts its element's sites in the structure's order.", "Spin–orbit coupling is left out, which can move the gradients at and beside Au. In our tests it moved some heavy elements' by next to nothing, and Bi's in Bi₂Se₃ by over half."], "caution": "Some of these results are doubtful; see the notes after them.", "structure": {"cell": {"a": 19.369, "b": 5.733, "c": 7.315, "beta": 109.35}, "sites": [["Ca", "4i", 0.0929, 0, 0.4212], ["Ca", "4i", 0.145, 0, 0.9555], ["Ca", "4i", 0.2936, 0, 0.7135], ["Ca", "4i", 0.4836, 0, 0.2158], ["Mg", "4i", 0.3191, 0, 0.2801], ["Au", "2a", 0, 0, 0]], "relaxed_in": "r²SCAN", "starting_structure": "a calculated one from the Alexandria database"}, "values": {"sites": {"Ca1": {"Vzz_1e21_V_per_m2": -1.62, "asymmetry": 0.25, "isotope": "43Ca", "quadrupole_coupling_size_MHz": 1.6, "highest_NQR_line_MHz": 0.34}, "Ca2": {"Vzz_1e21_V_per_m2": -1.62, "asymmetry": 0.34, "isotope": "43Ca", "quadrupole_coupling_size_MHz": 1.6, "highest_NQR_line_MHz": 0.339}, "Ca3": {"Vzz_1e21_V_per_m2": 0.27, "asymmetry": 0.69, "isotope": "43Ca", "quadrupole_coupling_size_MHz": 0.266, "highest_NQR_line_MHz": 0.054}, "Ca4": {"Vzz_1e21_V_per_m2": -1.1, "asymmetry": 0.73, "isotope": "43Ca", "quadrupole_coupling_size_MHz": 1.09, "highest_NQR_line_MHz": 0.219}, "Mg": {"Vzz_1e21_V_per_m2": -0.5, "asymmetry": 0.32, "isotope": "25Mg", "quadrupole_coupling_size_MHz": 2.41, "highest_NQR_line_MHz": 0.709}, "Au": {"Vzz_1e21_V_per_m2": -24.0, "asymmetry": 0.51, "Vzz_axis": "along b", "isotope": "197Au", "quadrupole_coupling_size_MHz": 318, "highest_NQR_line_MHz": 166}}}, "ground_state": {"method": "r²SCAN", "program": "dft", "energy_above_hull_meV_per_atom": null, "magnetic_order": "none"}, "notes_on_the_results": {"notes": ["By Löwdin's projections in the DFT code, Au's d orbitals hold 9.66 electrons, and dxy + dx²−y² − (dxz + dyz)/2 − dz² is −0.02, with z along the axis of Vzz. These counts move charge from anions to cations, so they compare only between sites with like neighbours, and to about 0.03 electron. A positive imbalance makes Vzz more positive, but uneven p orbitals, which aren't counted, often outweigh it.", "The gradient at Au is less sure than the known error says. Those of linear gold(I) were 11 to 38% too small, and those of square-planar gold(III) up to 1.9 mm/s off, most of all where the measured one is near zero.", "At Ca1, Ca2, Ca3, Ca4 and Mg, a coarser mesh of k-points may change the gradient by up to a quarter, or by 0.04 × 10²¹ V/m² where it is small.", "The remaining notes are on the crystal's structure and ground state.", "We don't give the energy above the hull, which is in doubt."]}, "run_times": {"this_property": ["r²SCAN single point with electric field gradients (11 atoms, 540 k-points): 79 s on 4 vCPUs (Intel Xeon).", "r²SCAN single point with electric field gradients on a coarser k-mesh as a check (11 atoms, 243 k-points): 42 s on 4 vCPUs (Intel Xeon).", "r²SCAN single point (11 atoms, 243 k-points): 11 s on 16 vCPUs (AMD EPYC).", "Together these used 11 vCPU-minutes."]}}